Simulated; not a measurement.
{"formula": "Cs5IBr4", "space_group": "Immm", "property": "refractive index and optical absorption", "method": {"name": "r²SCAN+rVV10 by independent particles, moved to HSE06's gap, without excitons, local fields, phonons or spin–orbit coupling", "program": "dft", "known_error": "In our tests on 54 crystals with direct gaps over 1.2 eV, it missed the refractive index measured below the gap by 3% on average, while Abbe numbers were about a quarter too high, and absorption near the edge was often only half the measured."}, "notes": ["If p, d or f levels of I form a band edge, spin–orbit coupling mixes them, which can brighten a weak or forbidden transition, though not one that parity forbids, and can shrink the spread between polarisations.", "The onsets rest on HSE06's gap, which is too narrow in such halides, and leave out excitons, which lower a real edge and so take back part of that error. In our tests on five, that gap lay from 1.5 eV under the measured edge of absorption to 0.3 above it.", "The remaining notes are on the crystal's structure and ground state.", "The gap of a halide in r²SCAN+rVV10 is typically 25 to 35% too narrow, by our tests.", "With spin–orbit coupling a gap in r²SCAN+rVV10 is usually too narrow, so it needn't be nearer the real one than the gap without."], "caution": "Some of these results are doubtful; see the notes after them.", "values": {"refractive_index_at_long_wavelengths": 1.64, "electronic_permittivity": 2.69, "refractive_index_at_589_nm": 1.67, "birefringence_at_long_wavelengths": 0.001, "birefringence_at_589_nm": 0.001, "abbe_number": 34, "onset_of_direct_absorption_at_1_per_μm_eV": 5.25, "onset_above_band_gap_eV": 0.25, "onset_of_direct_absorption_at_10_per_μm_eV": 5.81, "direct_absorption_at_589_nm_per_μm": 0, "efficiency_of_an_ideal_solar_cell_0.5_μm_thick_by_direct_absorption_percent": 0.0}, "structure": {"cell": {"a": 5.166, "b": 7.333, "c": 25.848}, "sites": [["Cs", "2a", 0, 0, 0], ["Cs", "4i", 0, 0, 0.1979], ["Cs", "4i", 0, 0, 0.3922], ["I", "2d", 0.5, 0, 0.5], ["Br", "4j", 0.5, 0, 0.1001], ["Br", "4j", 0.5, 0, 0.2956]], "relaxed_in": "r²SCAN+rVV10", "starting_structure": "a calculated one from the Alexandria database"}, "ground_state": {"method": "r²SCAN+rVV10", "program": "dft", "energy_above_hull_meV_per_atom": 47, "magnetic_order": "none"}, "notes_on_the_results": {"notes": ["Every transition is moved up by 0.60 eV, which makes the least direct gap 5.04 eV, as in HSE06. The band gap in HSE06 is 5.01 eV, and without phonons nothing is absorbed between the two.", "The transition across r²SCAN+rVV10's least direct gap, at Γ, is weak: its Kane energy 2|p|²/m is 0.61 eV, as a mean over polarisations (0.00 along a, 1.8 along b and 0.00 along c). The first transition at that point whose mean Kane energy is 1 eV or more lies 0.24 eV higher.", "Some polarisation reaches 1 per μm at 5.15 eV, and at 5.29 eV all of them do, a spread of 0.14 eV. By axis, it is first reached at 5.16 eV along a, 5.15 eV along b and 5.29 eV along c.", "Up to 12 eV, the mean ε₂, smoothed by 0.1 eV, has peaks of 3.1 at 7.6 eV and 3.4 at 9.0 eV.", "Spin–orbit coupling, which is left out, narrows the least direct gap by 0.27 eV, and may move the onsets by as much."]}, "run_times": {"this_property": ["HSE06 single point with band energies (10 atoms, 15 k-points, bands at 5 k-points): 23 s on 16 vCPUs (Intel Xeon).", "r²SCAN+rVV10 single point with independent-particle optics (10 atoms, 40 k-points, 20-point k-mesh for the optics, 125 bands, k·p interpolation between the k-points): 1.7 min on 4 vCPUs (Intel Xeon).", "r²SCAN+rVV10 single point with independent-particle optics (10 atoms, 40 k-points, 1 k-point for the optics, 36 empty bands): 55 s on 4 vCPUs (Intel Xeon).", "Together these used 17 vCPU-minutes."]}}